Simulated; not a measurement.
{"formula": "ZrFeAs", "space_group": "I4/mmm", "property": "orbital make-up of the electronic states", "method": {"name": "r²SCAN, with Löwdin's projections of the states", "program": "our DFT code", "known_error": "In our tests on 61 crystals, our DFT code and VASP agreed within 0.05 eV on a centre and 1 point on a share nine times in ten, but another choice of orbitals often changes a share by 10 to 60% of itself, and typically moves a centre by 0.1 eV, or by 0.3 for an early metal's d and 0.7 for a metal's p."}, "notes": ["Our DFT code projects the states on free atoms' orbitals, made orthogonal by Löwdin's method, and our own script averages over energy, so counts and shares are approximate.", "A shell's centre is the mean energy of the middle 80% of its filled states, over all its element's atoms, and its marks are the means around their 10% and 90% points. Its count includes its share of the bonds, so a formally empty shell has one too.", "Energies are from the Fermi level, and states are counted down to −12 eV, or −17 for Zr 4d, As 4s and As 4p. A shell may have gaps between its marks, so its centre is a mean and needn't be a level. Weight in a distant band can pull a mark far out, and the centre too.", "Densities of states are of both spins, and are converged to about 5%, except beside narrow peaks and in dips. Those at the Fermi level are averaged over about 0.1 eV, so beside a steep edge they take in its tail.", "The rest of the states lies in shells that aren't named, such as most elements' outer s, or in no orbital, as between the atoms. Most metals' empty p shells aren't projected on, so their neighbours' counts and shares take in part of that weight.", "The remaining notes are on the crystal's structure and ground state.", "r²SCAN puts the magnetic metals Cr, Fe and Co too low in energy beside many of their compounds, so one that has been made can seem unstable, most of all where that element is among its competing phases.", "In square sheets of Fe in tetrahedra, r²SCAN gives moments that are too large, and often a gap. Real crystals with such sheets are mostly metals, with smaller moments or, as in FeSe and LiFeAs, no magnetic order.", "r²SCAN can give a metal moments that are too large, or that the real one lacks, and can choose the wrong order."], "caution": "The crystal's structure or ground state is in some doubt; see the notes after the results.", "structure": {"cell": {"a": 3.782, "c": 13.623}, "sites": [["Zr", "4e", 0, 0, 0.1678], ["Fe", "4c", 0, 0.5, 0], ["As", "4e", 0, 0, 0.3715]], "relaxed_in": "r²SCAN", "starting_structure": "a calculated one from the Alexandria database"}, "values": {"filled_shells": {"Zr 4d": {"electrons_per_atom": 3.3, "centre_eV": -2.88, "lower_mark_eV": -7.5, "upper_mark_eV": -0.7}, "Fe 3d": {"electrons_per_atom": 6.7, "centre_eV": -2.76, "lower_mark_eV": -4.8, "upper_mark_eV": -1.0}, "As 4s": {"electrons_per_atom": 1.5, "centre_eV": -12.52, "lower_mark_eV": -13.2, "upper_mark_eV": -9.8}, "As 4p": {"electrons_per_atom": 3.8, "centre_eV": -4.73, "lower_mark_eV": -6.5, "upper_mark_eV": -2.4}}, "states_at_the_fermi_level_per_eV_per_atom": 0.38, "mean_states_per_eV_per_atom_in_ranges_from_the_fermi_level": {"−1.5 to 0 eV": 0.59, "−0.3 to 0 eV": 0.42, "0 to 0.3 eV": 0.4, "0 to 1.5 eV": 0.66}, "shares_at_the_fermi_level_percent": {"Zr 4d": 48, "Fe 3d": 36, "As 4p": 8, "As 4s": 1, "the rest": 7}, "states_at_the_fermi_level_per_eV_per_atom_of_its_element": {"Zr 4d": 0.55, "Fe 3d": 0.42, "As 4s": 0.011, "As 4p": 0.09}}, "ground_state": {"method": "r²SCAN", "program": "our DFT code", "energy_above_hull_meV_per_atom": 75, "magnetic_order": "ferromagnetic", "kind_of_order_is_decided_in_this_method": false}, "notes_on_the_results": {"notes": ["Within 1.5 eV of the Fermi level the density of states, per eV and atom and averaged over about 0.1 eV, is highest (1.14) at −1.35 eV. It stays above half of that from −2.08 to −0.93 eV, which reaches beyond those 1.5 eV. Within 1.5 eV of the Fermi level it is lowest (0.37) at −0.40 eV.", "The remaining notes are on the crystal's structure and ground state.", "The magnetic order is undecided, since the lowest states are too close to rank with confidence."]}, "run_times": {"this_property": ["Our DFT code, r²SCAN single point with density of states (6 atoms, 10×10×10 k-mesh, 18×18×18 k-mesh for the density of states, spin-polarised): 51 s on 16 vCPUs (Intel Xeon)."]}}